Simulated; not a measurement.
{"material": "Cu₃Au(111) on V-ended VB₂(0001) (aluminium diboride structure)", "family": "metal films on borides", "design": {"metal": "Cu3Au(111)", "substrate": "VB2(0001):V"}, "interface": "Cu₃Au(111) on V-ended VB₂(0001) (aluminium diboride structure)", "metal_structure": "L1₂", "model": "A clean film on a clean face, at 0 K. It is strained to a common cell with at least six of its atoms to a layer, and never to a smaller one or a multiple of that, even where the two lattices match, so it usually meets the face at many different sites. The work of adhesion is the work to part them, or twice the metal's surface energy if that is less. The contact angle follows from it by the Young–Dupré equation.", "method": "r²SCAN+rVV10 with PAW at 450 eV, in the DFT code. The learned potential PET-MAD searched for the face's reconstruction and the film's placing, and DFT relaxed the lowest that it found, with the ceramic's lower half held and the film's outer layers rigid. There is no dipole correction. Each material's crystal and surface energy, and an insulator's band edges, were calculated once beforehand, and aren't among this design's timed runs.", "check_against_measurements": {"summary": "The work of adhesion was compared with published wetting, mostly read at second hand (Samsonov 1973, Passerone 2006 and 2007, and others). Nearly all is of liquid drops, whose works were divided by 0.78, the median ratio of the liquids' measured tensions to the calculated surface energies. On 18 pairs, changes were 1.21 J/m² off, against 1.36 for predicting none. All 18 were calculated to wet fully, though 13 were measured at over 90°, perhaps on oxidised faces. Each value is then twice the metal's surface energy, whatever the substrate. With one disputed pair, Cu on TiB₂, the method is no better than predicting no change. The height is unchecked. Those pairs are all on TiB₂, ZrB₂ and HfB₂, so the other borides are unchecked, as are films of Sb, Bi and compounds.", "properties": {"work of adhesion": {"bar": "missed, with an error in a change of 1.21 J/m² where at most 0.45 was allowed, and 55% of signs right where 80% were needed", "least_change_taken_as_resolved": "1.3 J/m²"}}}, "warnings": ["The film is perfectly ordered, and none of its elements is let gather at a face. Its contact angle is only formal."], "work_of_adhesion_J_per_m2": 3.26, "work_to_part_J_per_m2": 3.97, "work_to_part_before_sides_relax_J_per_m2": 4.41, "work_to_part_by_PET_MAD_J_per_m2": 3.7, "given_back_as_sides_relax_J_per_m2": {"film": 0.37, "ceramic": 0.07}, "contact_angle_degrees": 0, "metal_surface_energy_J_per_m2": 1.63, "ceramic_surface_energy_mean_of_both_faces_J_per_m2": 3.79, "first_layer_above_highest_ceramic_atom_angstrom": 2.04, "first_layer_to_nearest_ceramic_atom": {"Au–B": {"least_angstrom": 3.5, "mean_angstrom": 3.54, "film_atoms": 4, "film_atoms_near_the_least": 4, "near_means_within_angstrom": 0.35}, "Au–V": {"least_angstrom": 2.49, "mean_angstrom": 2.58, "film_atoms": 4, "film_atoms_near_the_least": 4, "near_means_within_angstrom": 0.35}, "Cu–B": {"least_angstrom": 3.44, "mean_angstrom": 3.51, "film_atoms": 12, "film_atoms_near_the_least": 12, "near_means_within_angstrom": 0.35}, "Cu–V": {"least_angstrom": 2.39, "mean_angstrom": 2.52, "film_atoms": 12, "film_atoms_near_the_least": 12, "near_means_within_angstrom": 0.35}}, "in_the_top_angstrom_of_a_cell_of_the_bare_face": "1 V", "area_angstrom2": 100.2, "film_principal_strains": [0.0235, 0.0235], "angle_as_laid_between_film_shortest_in_plane_bond_and_face_shortest_repeat_degrees": 13.9, "k_mesh": [3, 3, 1], "crystals": ["Cu₃Au is indexed in Pm-3m, with a = 3.716 Å, as DFT relaxed it. It started from the Crystallography Open Database's entry 9013496, which PET-MAD relaxed first."], "structure_relaxed_by_PET_MAD": {"cell_angstrom": [[-10.442, 2.584, 0.0], [2.983, -10.335, 0.0], [0.0, 0.0, 27.03]], "elements": ["B", "B", "B", "B", "B", "B", "B", "B", "B", "B", "B", "B", "B", "B", "B", "B", "B", "B", "B", "B", "B", "B", "B", "B", "B", "B", "V", "V", "V", "V", "V", "V", "V", "V", "V", "V", "V", "V", "V", "B", "B", "B", "B", "B", "B", "B", "B", "B", "B", "B", "B", "B", "B", "B", "B", "B", "B", "B", "B", "B", "B", "B", "B", "B", "B", "V", "V", "V", "V", "V", "V", "V", "V", "V", "V", "V", "V", "V", "B", "B", "B", "B", "B", "B", "B", "B", "B", "B", "B", "B", "B", "B", "B", "B", "B", "B", "B", "B", "B", "B", "B", "B", "B", "B", "V", "V", "V", "V", "V", "V", "V", "V", "V", "V", "V", "V", "V", "Cu", "Cu", "Cu", "Cu", "Cu", "Cu", "Cu", "Cu", "Cu", "Cu", "Cu", "Cu", "Au", "Au", "Au", "Au", "Cu", "Cu", "Cu", "Cu", "Cu", "Cu", "Cu", "Cu", "Cu", "Cu", "Cu", "Cu", "Au", "Au", "Au", "Au", "Cu", "Cu", "Cu", "Cu", "Cu", "Cu", "Cu", "Cu", "Cu", "Cu", "Cu", "Cu", "Au", "Au", "Au", "Au", "Cu", "Cu", "Cu", "Cu", "Cu", "Cu", "Cu", "Cu", "Cu", "Cu", "Cu", "Cu", "Au", "Au", "Au", "Au"], "positions_angstrom": [[-4.475, -6.028, 5.5], [-5.967, -3.444, 5.5], [-7.458, -0.861, 5.5], [-8.95, 1.723, 5.5], [-1.492, -6.028, 5.5], [-2.983, -3.444, 5.5], [-4.475, -0.861, 5.5], [-2.983, -8.612, 5.5], [1.492, -6.028, 5.5], [0.0, -3.444, 5.5], [-1.492, -0.861, 5.5], [0.0, -8.612, 5.5], [-7.458, -6.028, 5.5], [-2.983, -6.889, 5.5], [-4.475, -4.306, 5.5], [-5.967, -1.722, 5.5], [-7.458, 0.862, 5.5], [0.0, -6.889, 5.5], [-1.492, -4.306, 5.5], [-2.983, -1.722, 5.5], [-4.475, 0.862, 5.5], [-7.458, -4.306, 5.5], [-8.95, -1.722, 5.5], [0.0, -1.722, 5.5], [1.492, -9.473, 5.5], [-5.967, -6.889, 5.5], [-4.475, -7.751, 7.028], [-5.967, -5.167, 7.028], [-7.459, -2.584, 7.028], [-8.95, 0.0, 7.028], [-1.492, -7.751, 7.028], [-2.984, -5.167, 7.028], [-4.475, -2.584, 7.028], [-5.967, 0.0, 7.028], [1.492, -7.751, 7.028], [-0.0, -5.167, 7.028], [-1.492, -2.584, 7.028], [-2.984, 0.0, 7.028], [2.983, -10.335, 7.028], [-4.475, -6.029, 8.507], [-5.967, -3.445, 8.507], [-7.459, -0.861, 8.507], [-8.95, 1.722, 8.507], [-1.492, -6.029, 8.507], [-2.983, -3.445, 8.507], [-4.475, -0.861, 8.507], [-2.983, -8.612, 8.507], [1.492, -6.029, 8.507], [0.0, -3.445, 8.507], [-1.492, -0.861, 8.507], [0.0, -8.612, 8.507], [-7.459, -6.029, 8.507], [-2.983, -6.89, 8.507], [-4.475, -4.306, 8.507], [-5.967, -1.722, 8.507], [-7.459, 0.861, 8.507], [-0.0, -6.89, 8.507], [-1.492, -4.306, 8.507], [-2.983, -1.722, 8.507], [-4.475, 0.861, 8.507], [-7.459, -4.306, 8.507], [-8.95, -1.722, 8.507], [-0.0, -1.722, 8.507], [1.492, -9.474, 8.507], [-5.967, -6.89, 8.507], [-4.478, -7.754, 9.998], [-5.967, -5.164, 9.995], [-7.457, -2.576, 10.014], [-8.955, -0.001, 10.015], [-1.486, -7.754, 10.004], [-2.979, -5.17, 9.996], [-4.473, -2.581, 10.0], [-5.969, 0.005, 10.01], [1.497, -7.744, 10.008], [0.007, -5.17, 10.021], [-1.492, -2.592, 10.002], [-2.984, 0.001, 9.999], [-0.002, 0.0, 9.999], [-4.477, -6.032, 11.492], [-5.949, -3.434, 11.527], [-7.468, -0.841, 11.572], [-8.967, 1.733, 11.546], [-1.484, -6.045, 11.544], [-2.984, -3.458, 11.536], [-4.47, -0.852, 11.555], [-2.989, -8.616, 11.541], [1.512, -6.021, 11.594], [-0.008, -3.461, 11.571], [-1.5, -0.868, 11.522], [0.01, -8.611, 11.555], [-7.452, -6.019, 11.523], [-2.979, -6.9, 11.515], [-4.471, -4.307, 11.528], [-5.957, -1.698, 11.529], [-7.475, 0.874, 11.57], [0.02, -6.894, 11.562], [-1.493, -4.327, 11.561], [-2.99, -1.728, 11.524], [-4.471, 0.865, 11.541], [-7.44, -4.291, 11.561], [-8.949, -1.718, 11.612], [-0.018, -1.727, 11.536], [1.493, -9.471, 11.511], [-5.974, -6.887, 11.535], [-4.46, -7.693, 12.922], [-5.931, -5.183, 12.914], [-7.34, -2.539, 12.951], [-9.026, 0.062, 12.96], [-1.499, -7.764, 12.935], [-3.026, -5.225, 12.91], [-4.468, -2.583, 12.939], [-5.968, 0.026, 12.96], [1.549, -7.782, 12.948], [-0.029, -5.23, 12.994], [-1.526, -2.599, 12.919], [-2.944, -0.013, 12.926], [-0.057, 0.025, 12.922], [-14.9, -3.431, 15.056], [-16.169, 1.263, 15.128], [-10.167, -4.854, 15.052], [-11.202, 0.901, 15.042], [-14.075, -6.041, 15.121], [-15.84, -1.112, 15.025], [-9.038, -7.126, 15.086], [-10.307, -1.306, 15.193], [-12.498, -3.989, 15.09], [-13.729, 1.057, 15.046], [-7.24, -5.491, 15.097], [-7.99, -0.465, 15.075], [-6.116, -8.034, 15.09], [-8.384, -3.087, 15.174], [-11.705, -6.859, 15.089], [-12.959, -1.38, 15.112], [-7.434, -7.013, 17.222], [-8.922, -1.737, 17.311], [-12.643, -5.581, 17.246], [-14.274, -0.446, 17.192], [-9.672, 0.77, 17.173], [-8.252, -4.427, 17.314], [-14.918, 2.096, 17.279], [-13.445, -2.965, 17.253], [-4.816, -7.581, 17.279], [-6.462, -2.484, 17.226], [-10.147, -6.265, 17.254], [-11.635, -1.061, 17.326], [-12.336, 1.502, 17.268], [-10.837, -3.606, 17.217], [-7.014, 0.187, 17.294], [-5.636, -5.03, 17.243], [-5.232, -9.08, 19.385], [-6.723, -3.913, 19.385], [-10.452, -7.788, 19.385], [-11.944, -2.621, 19.385], [-5.977, -6.497, 19.385], [-7.469, -1.329, 19.385], [-11.198, -5.205, 19.385], [-12.69, -0.037, 19.385], [-7.842, -8.434, 19.385], [-9.334, -3.267, 19.385], [-13.063, -7.142, 19.385], [-14.555, -1.975, 19.385], [-13.809, -4.559, 19.385], [-15.301, 0.609, 19.385], [-8.588, -5.851, 19.385], [-10.08, -0.683, 19.385], [-14.928, -3.482, 21.53], [-16.419, 1.685, 21.53], [-9.707, -4.774, 21.53], [-11.198, 0.393, 21.53], [-14.182, -6.066, 21.53], [-15.674, -0.898, 21.53], [-8.961, -7.358, 21.53], [-10.453, -2.19, 21.53], [-12.317, -4.128, 21.53], [-13.809, 1.039, 21.53], [-7.096, -5.42, 21.53], [-8.588, -0.253, 21.53], [-6.35, -8.004, 21.53], [-7.842, -2.836, 21.53], [-11.571, -6.712, 21.53], [-13.063, -1.544, 21.53]]}, "structure_relaxed_by_DFT": {"cell_angstrom": [[-10.442, 2.584, 0.0], [2.983, -10.335, 0.0], [0.0, 0.0, 27.03]], "elements": ["B", "B", "B", "B", "B", "B", "B", "B", "B", "B", "B", "B", "B", "B", "B", "B", "B", "B", "B", "B", "B", "B", "B", "B", "B", "B", "V", "V", "V", "V", "V", "V", "V", "V", "V", "V", "V", "V", "V", "B", "B", "B", "B", "B", "B", "B", "B", "B", "B", "B", "B", "B", "B", "B", "B", "B", "B", "B", "B", "B", "B", "B", "B", "B", "B", "V", "V", "V", "V", "V", "V", "V", "V", "V", "V", "V", "V", "V", "B", "B", "B", "B", "B", "B", "B", "B", "B", "B", "B", "B", "B", "B", "B", "B", "B", "B", "B", "B", "B", "B", "B", "B", "B", "B", "V", "V", "V", "V", "V", "V", "V", "V", "V", "V", "V", "V", "V", "Cu", "Cu", "Cu", "Cu", "Cu", "Cu", "Cu", "Cu", "Cu", "Cu", "Cu", "Cu", "Au", "Au", "Au", "Au", "Cu", "Cu", "Cu", "Cu", "Cu", "Cu", "Cu", "Cu", "Cu", "Cu", "Cu", "Cu", "Au", "Au", "Au", "Au", "Cu", "Cu", "Cu", "Cu", "Cu", "Cu", "Cu", "Cu", "Cu", "Cu", "Cu", "Cu", "Au", "Au", "Au", "Au", "Cu", "Cu", "Cu", "Cu", "Cu", "Cu", "Cu", "Cu", "Cu", "Cu", "Cu", "Cu", "Au", "Au", "Au", "Au"], "positions_angstrom": [[-4.475, -6.028, 5.5], [-5.967, -3.444, 5.5], [-7.458, -0.861, 5.5], [-8.95, 1.723, 5.5], [-1.492, -6.028, 5.5], [-2.983, -3.444, 5.5], [-4.475, -0.861, 5.5], [-2.983, -8.612, 5.5], [1.492, -6.028, 5.5], [0.0, -3.444, 5.5], [-1.492, -0.861, 5.5], [0.0, -8.612, 5.5], [-7.458, -6.028, 5.5], [-2.983, -6.889, 5.5], [-4.475, -4.306, 5.5], [-5.967, -1.722, 5.5], [-7.458, 0.862, 5.5], [0.0, -6.889, 5.5], [-1.492, -4.306, 5.5], [-2.983, -1.722, 5.5], [-4.475, 0.862, 5.5], [-7.458, -4.306, 5.5], [-8.95, -1.722, 5.5], [0.0, -1.722, 5.5], [1.492, -9.473, 5.5], [-5.967, -6.889, 5.5], [-4.475, -7.751, 7.028], [-5.967, -5.167, 7.028], [-7.459, -2.584, 7.028], [-8.95, 0.0, 7.028], [-1.492, -7.751, 7.028], [-2.984, -5.167, 7.028], [-4.475, -2.584, 7.028], [-5.967, 0.0, 7.028], [1.492, -7.751, 7.028], [-0.0, -5.167, 7.028], [-1.492, -2.584, 7.028], [-2.984, 0.0, 7.028], [2.983, -10.335, 7.028], [-4.475, -6.029, 8.507], [-5.967, -3.445, 8.507], [-7.459, -0.861, 8.507], [-8.95, 1.722, 8.507], [-1.492, -6.029, 8.507], [-2.983, -3.445, 8.507], [-4.475, -0.861, 8.507], [-2.983, -8.612, 8.507], [1.492, -6.029, 8.507], [0.0, -3.445, 8.507], [-1.492, -0.861, 8.507], [0.0, -8.612, 8.507], [-7.459, -6.029, 8.507], [-2.983, -6.89, 8.507], [-4.475, -4.306, 8.507], [-5.967, -1.722, 8.507], [-7.459, 0.861, 8.507], [0.0, -6.89, 8.507], [-1.492, -4.306, 8.507], [-2.983, -1.722, 8.507], [-4.475, 0.861, 8.507], [-7.459, -4.306, 8.507], [-8.95, -1.722, 8.507], [0.0, -1.722, 8.507], [1.492, -9.474, 8.507], [-5.967, -6.89, 8.507], [-4.481, -7.758, 10.002], [-5.969, -5.165, 10.002], [-7.461, -2.577, 10.022], [-8.958, -0.006, 10.022], [-1.486, -7.756, 10.007], [-2.979, -5.171, 10.0], [-4.474, -2.582, 10.006], [-5.972, 0.002, 10.012], [1.494, -7.743, 10.014], [0.006, -5.172, 10.027], [-1.491, -2.595, 10.006], [-2.988, -0.0, 10.004], [-0.002, -0.0, 10.001], [-4.481, -6.033, 11.491], [-5.955, -3.441, 11.528], [-7.472, -0.85, 11.573], [-8.965, 1.728, 11.54], [-1.488, -6.044, 11.536], [-2.986, -3.459, 11.53], [-4.475, -0.858, 11.548], [-2.993, -8.62, 11.529], [1.504, -6.024, 11.597], [-0.007, -3.464, 11.575], [-1.499, -0.869, 11.51], [0.003, -8.613, 11.548], [-7.456, -6.023, 11.52], [-2.982, -6.902, 11.5], [-4.474, -4.31, 11.528], [-5.958, -1.706, 11.527], [-7.476, 0.864, 11.562], [0.012, -6.898, 11.563], [-1.491, -4.326, 11.555], [-2.989, -1.73, 11.521], [-4.476, 0.858, 11.537], [-7.448, -4.294, 11.56], [-8.952, -1.725, 11.62], [-0.017, -1.728, 11.529], [1.488, -9.471, 11.505], [-5.977, -6.892, 11.526], [-4.461, -7.705, 12.878], [-5.945, -5.184, 12.886], [-7.339, -2.547, 12.935], [-9.024, 0.06, 12.939], [-1.518, -7.764, 12.896], [-3.012, -5.229, 12.872], [-4.471, -2.586, 12.913], [-5.979, 0.022, 12.924], [1.538, -7.79, 12.919], [-0.038, -5.235, 12.978], [-1.525, -2.594, 12.886], [-2.952, -0.015, 12.882], [-0.057, 0.014, 12.887], [-14.901, -3.421, 14.967], [-16.106, 1.238, 15.048], [-10.236, -4.876, 14.955], [-11.167, 0.917, 14.976], [-14.071, -6.054, 15.036], [-15.879, -1.123, 14.956], [-9.042, -7.128, 15.002], [-10.295, -1.268, 15.091], [-12.524, -3.984, 15.032], [-13.673, 1.062, 14.958], [-7.259, -5.501, 15.032], [-7.929, -0.547, 14.977], [-6.102, -8.022, 15.033], [-8.473, -3.122, 15.078], [-11.715, -6.884, 15.026], [-12.958, -1.371, 15.042], [-7.434, -7.008, 17.124], [-8.907, -1.715, 17.192], [-12.638, -5.566, 17.126], [-14.29, -0.435, 17.069], [-9.665, 0.781, 17.08], [-8.24, -4.415, 17.206], [-14.912, 2.091, 17.175], [-13.448, -2.952, 17.154], [-4.794, -7.566, 17.172], [-6.471, -2.483, 17.095], [-10.134, -6.252, 17.136], [-11.619, -1.045, 17.211], [-12.336, 1.512, 17.157], [-10.828, -3.587, 17.097], [-7.001, 0.194, 17.169], [-5.636, -5.036, 17.139], [-5.226, -9.074, 19.237], [-6.718, -3.906, 19.237], [-10.447, -7.782, 19.237], [-11.939, -2.614, 19.237], [-5.972, -6.49, 19.237], [-7.464, -1.323, 19.237], [-11.193, -5.198, 19.237], [-12.685, -0.031, 19.237], [-7.837, -8.428, 19.237], [-9.329, -3.26, 19.237], [-13.058, -7.136, 19.237], [-14.55, -1.969, 19.237], [-13.804, -4.552, 19.237], [-15.296, 0.615, 19.237], [-8.583, -5.844, 19.237], [-10.074, -0.677, 19.237], [-14.922, -3.476, 21.382], [-16.414, 1.692, 21.382], [-9.702, -4.768, 21.382], [-11.193, 0.4, 21.382], [-14.177, -6.06, 21.382], [-15.668, -0.892, 21.382], [-8.956, -7.351, 21.382], [-10.448, -2.184, 21.382], [-12.312, -4.122, 21.382], [-13.804, 1.046, 21.382], [-7.091, -5.414, 21.382], [-8.583, -0.246, 21.382], [-6.345, -7.997, 21.382], [-7.837, -2.83, 21.382], [-11.566, -6.705, 21.382], [-13.058, -1.538, 21.382]]}, "work_of_adhesion_is_capped": "The calculated work to part is larger than the metal's own work of cohesion, so the work of adhesion is the latter. The work to part is the interface's, and a margin of under about 0.1 J/m² doesn't settle which would break first.", "run_times": ["search of a film's placings with PET-MAD (181 atoms): 151 s on 16 vCPUs (AMD EPYC).", "r²SCAN+rVV10 relaxation of a slab, 5 runs (64 to 181 atoms): 98 to 1,642 s each on 16 vCPUs (AMD EPYC, Intel Xeon)."]}